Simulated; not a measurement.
{"formula": "Na3SiO3(OH)·H2O", "space_group": "P2_1/c", "property": "relaxed structure and formation energy", "method": {"name": "r²SCAN", "program": "dft", "known_error": "On oxides and halides in our tests, it missed measured formation enthalpies by 0.07 eV per atom and volumes by 1% on average. Its competing phases and elements may have used any of our builds. Put on one zero, their energies agreed within 0.13 meV per atom in nine of ten, but about one magnetic run in fifty ended in another state."}, "notes": ["The hull is built from a list of measured and predicted phases of these elements, in the same method. Most of those were relaxed by a learned potential and then loosely by DFT, which in a few left the potential's cell as it was.", "The formation energy leaves out zero-point energy, which matters with so much hydrogen.", "A label such as Na1 counts that element's sites, in the structure's order.", "Our list of phases has no other structure of this formula, so none was compared.", "The gap in r²SCAN is typically 20 to 30% too narrow, by our tests."], "values": {"formation_energy_eV_per_atom": -1.911, "energy_above_hull_meV_per_atom": 1, "cohesive_energy_eV_per_atom": 4.34, "band_gap_eV": 4.66, "gap_is_direct": false, "least_direct_gap_eV": 4.68, "density_g_per_cm3": 2.4, "volume_Å3_per_atom": 10.37, "magnetic_order": "none", "dimensions_of_bonding": 3, "is_polar": false, "nearest_neighbours_Å": {"H–O": 0.99, "Si–O": 1.61, "Na–O": 2.29}, "neighbours": {"Na1": "5 O at 2.29 to 2.43 Å [1 more O at 3.21 Å]", "Na2": "6 O at 2.30 to 2.64 Å", "Na3": "5 O at 2.29 to 2.65 Å", "H1, H2 and H3": "1 O at 0.99 to 1.01 Å, facing 1 O at 1.58 to 1.74 Å (O–H···O 165 to 170°)", "Si": "4 O (1 at 1.61, 2 at 1.63 and 1 at 1.70 Å) [SiO₄ tetrahedron, angles 106 to 115°]", "O1": "2 H at 0.99 and 1.00 Å (110° apart) and 3 Na (1 at 2.39, 1 at 2.41 and 1 at 2.64 Å)", "O2 and O3": "1 Si at 1.61 to 1.63 Å and 4 Na at 2.29 to 2.46 Å", "O4": "1 H at 1.58 Å (bonded to another atom), 1 Si at 1.63 Å and 2 Na at 2.32 and 2.44 Å", "O5": "1 H at 1.01 Å, 1 Si at 1.70 Å and 3 Na (1 at 2.34, 1 at 2.39 and 1 at 2.65 Å)"}, "shortest_distances_of_other_pairs_Å": {"Na–Si": 2.91, "Na–Na": 2.98}, "lowest_mixture_of_other_formulas": [{"formula": "NaOH·H2O", "space_group": "Pbca", "share_of_atoms": 0.5, "formation_energy_eV_per_atom": -1.269, "structure_is_from": "the Materials Project"}, {"formula": "Na2SiO3", "space_group": "Cmc2_1", "share_of_atoms": 0.5, "formation_energy_eV_per_atom": -2.555, "structure_is_from": "the Materials Project"}], "energy_above_that_mixture_meV_per_atom": 1}, "measured": ["Measured at an unlisted temperature: a = 7.898 Å, b = 5.960 Å, c = 11.142 Å and β = 105.57° (Schmid and Felsche, Acta Crystallographica C, 1990; COD 9007800). The relaxed volume is 1.5% smaller. In the measured cell, the relaxed fractional coordinates put every atom but H within 0.04 Å of its measured place, and every H within 0.22 Å. A measured place of H is often rough, above all where it was found with X-rays, which hardly see H and put it too near the atom that it is bonded to.", "Measured: volume 10.53 Å³/atom (diffraction)."], "structure": {"cell": {"a": 7.826, "b": 5.939, "c": 11.108, "beta": 105.38}, "sites": [["Na", "4e", 0.0204, 0.2437, 0.0607], ["Na", "4e", 0.2459, 0.0127, 0.8331], ["Na", "4e", 0.3999, 0.1923, 0.5671], ["H", "4e", 0.0136, 0.6165, 0.1726], ["H", "4e", 0.158, 0.026, 0.285], ["H", "4e", 0.4257, 0.0944, 0.3314], ["Si", "4e", 0.3095, 0.7092, 0.636], ["O", "4e", 0.0704, 0.1511, 0.2768], ["O", "4e", 0.1892, 0.5627, 0.1084], ["O", "4e", 0.2309, 0.5126, 0.537], ["O", "4e", 0.3355, 0.6384, 0.7817], ["O", "4e", 0.4873, 0.2275, 0.3819]], "relaxed_in": "r²SCAN", "before_relaxation": {"source": "a measured one from the Crystallography Open Database", "space_group": "P2_1/c", "cell": {"a": 7.898, "b": 5.96, "c": 11.142, "beta": 105.57}, "sites": [["Na", "4e", 0.0228, 0.2439, 0.0609], ["Na", "4e", 0.25, 0.0102, 0.8342], ["Na", "4e", 0.399, 0.1929, 0.5667], ["H", "4e", 0.001, 0.602, 0.184], ["H", "4e", 0.143, 0.034, 0.285], ["H", "4e", 0.447, 0.113, 0.344], ["Si", "4e", 0.3093, 0.7087, 0.6353], ["O", "4e", 0.0739, 0.1529, 0.2789], ["O", "4e", 0.1902, 0.5657, 0.1086], ["O", "4e", 0.2306, 0.5138, 0.5364], ["O", "4e", 0.3369, 0.6359, 0.7802], ["O", "4e", 0.4902, 0.2285, 0.3826]]}}, "notes_on_the_results": {"notes": ["DFT reaches this structure both by itself and after a learned potential has taken the relaxation's first steps. No distortion of lower symmetry was looked for, except any that an order of spins or orbitals brings, so the crystal may be unstable against one.", "Through its 5 O, Na1 shares edges with 5 Na and 1 Si, and corners with 4 Na (Na–O–Na 107 to 156°) and 2 Si. Through its 6 O, Na2 shares edges with 3 Na and 1 Si, and corners with 7 Na (Na–O–Na 88 to 149°) and 2 Si. Through its 5 O, Na3 shares edges with 3 Na and 1 Si, and corners with 5 Na (Na–O–Na 88 to 156°) and 3 Si. Through its 4 O, Si shares edges with 3 Na, and corners with 7 Na.", "The formation energy is relative to bcc Na, H₂ molecules, diamond Si and O₂ molecules.", "The relaxed crystal is itself among the listed phases, one from the Materials Project, and the Materials Project or the COD lists a sample in its space group.", "No moments survive from a start with parallel spins.", "The band gap is indirect, from the zone-boundary point k = (0.5, 0, 0) to Γ. The least direct gap lies at Γ. Here k is in the reciprocal axes of the conventional cell."]}, "run_times": {"relaxation_and_ground_state": ["The learned potential PET-MAD, first guess at the structure, which DFT may not use (48 atoms): 24 s on 4 vCPUs (Intel Xeon).", "r²SCAN single point, 3 runs (48 atoms): from 12 s (24 k-points, spin-polarised) to 15 s (80 k-points) on 16 vCPUs (AMD EPYC), summing to 41 s.", "r²SCAN relaxation, 2 runs (48 atoms): 13 s (12 k-points, 7 steps) and 16 s (24 k-points, 6 steps) on 16 vCPUs (AMD EPYC).", "r²SCAN single point with band energies, 2 runs (48 atoms, 24 k-points): 14 s (bands at 20 k-points) and 22 s (bands at 64 k-points) on 16 vCPUs (AMD EPYC).", "Together these used 30 vCPU-minutes."]}}